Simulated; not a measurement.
{"formula": "Sc5In4", "space_group": "P6_3/mcm", "property": "magnetic ground state among collinear orders", "method": {"name": "r²SCAN", "program": "dft", "known_error": "On metals with no moment on V to Ni or in an f shell in our tests, it told rightly whether a magnet has a net moment or is an antiferromagnet in 4 of 7, gave moments to 7 of 18 that have no magnetic order, and made weak magnets' moments several times too large. Its competing phases and elements may have used any of our builds. Put on one zero, their energies agreed within 0.13 meV per atom in nine of ten, but about one magnetic run in fifty ended in another state."}, "notes": ["The moments are spins alone, and a site's is that within a sphere whose radius is about 0.4 of its atom's shortest bond.", "A label such as Sc1 counts that element's sites, in the structure's order.", "The polarisation is averaged over about 0.1 eV."], "caution": "Some of these results are doubtful; see the notes after them.", "values": {"magnetic_order": "ferromagnetic", "kind_of_order_is_decided_in_this_method": false, "net_moment_μB_per_formula_unit": 0.95, "magnetisation_T": 0.054, "site_moments_μB": {"Sc1": 0.19, "Sc2": 0.08}, "spin_polarisation_at_fermi_level_percent": 18, "list_of_orders": [{"order": "parallel spins", "energy_meV_per_magnetic_atom": 0}, {"order": "spins opposed in half of the Sc1–Sc1 pairs at 3.13 Å and none at 5.05 Å", "energy_meV_per_magnetic_atom": 1.9}, {"order": "spins opposed in none of the Sc1–Sc1 pairs at 3.13 Å and 1/3 at 5.05 Å", "energy_meV_per_magnetic_atom": 2.7}, {"order": "no moments", "energy_meV_per_magnetic_atom": 6.2}]}, "structure": {"cell": {"a": 8.749, "c": 6.251}, "sites": [["Sc", "4d", "1/3", "2/3", 0], ["Sc", "6g", 0.2919, 0, 0.25], ["In", "2b", 0, 0, 0], ["In", "6g", 0.6274, 0, 0.25]], "relaxed_in": "r²SCAN", "starting_structure": "a calculated one from the Alexandria database"}, "ground_state": {"method": "r²SCAN", "program": "dft", "energy_above_hull_meV_per_atom": 31}, "notes_on_the_results": {"notes": ["By their coarse meshes of k-points, the list's energies can be several meV off.", "The magnetic order is undecided, since the lowest states are too close to rank with confidence. One of them has opposed spins and no net moment, and the values are for another. DFT often gives a metal weak moments that the real one lacks, so this one's may not be real.", "This is the lowest state found from 14 collinear starts. The list's distances and energies, per magnetic atom, are from rougher runs with fewer k-points, on the structure relaxed from parallel spins. With the full k-points, and relaxed only where that promised a gain, the best other state lies 0.9 meV per magnetic atom higher. The atoms that count as magnetic here are 2/5 of the Sc."]}}